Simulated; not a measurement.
{"material": "amorphous Tm₂O₃ on 4H-SiC", "family": "amorphous insulators on GaN and silicon carbide", "design": {"channel": "4H-SiC", "host": "Tm", "guest": null, "share": 0.5, "nitrogen": 0}, "what": "one periodic stack of amorphous Tm₂O₃ and 4H-SiC(0001), with two interfaces", "formula": "Tm36C120H24O66Si120", "method": "Quenched from the melt with the learned potential PET-MAD, and partly relaxed in r²SCAN (our DFT code) with the channel's inner planes held. The barriers use this stack's line-up, HSE06 edges for the channel, and dielectric-dependent PBE0 edges for the vibrating glass. The channel is two mirrored halves, whose backs are capped with hydrogen and face each other across a gap.", "check_against_measurements": {"summary": "Barriers for holes were compared with 18 photoemission values from three groups, mostly of simple oxides on GaN. A change of insulator within one group's values was 0.63 eV off, against 1.03 eV for predicting no change, but among the metal oxides alone it was hardly better than predicting no change. Barriers for electrons failed the same check (1.6 eV off, no better than no change), and oxynitrides, the interface's own dipole and the other properties are unchecked.", "properties": {"barrier for holes": {"bar": "missed, with an error in a change of 0.63 eV, where 0.5 was allowed and predicting no change gives 1.03", "least_change_taken_as_resolved": "0.65 eV"}}, "failed": {"barrier for electrons": "an error in a change of 1.63 eV, against a bar of 0.50 and 1.60 for predicting no change"}}, "known_limit": "Against 12 measured cases on GaN and SiC, ten of this method's conduction edges were within about 0.8 eV, as often high as low. MgO's was about 3 eV too low, and that of an oxide of Al and Ti 1.5 eV too high. So a change in the barrier for electrons between insulators was no better than predicting none. Where our DFT code holds a lanthanide's 4f shell in the core, it uses pslibrary's PAW files with an added f projector. That projector was set by agreement with VASP, so a repeat in VASP isn't wholly independent.", "caveats": ["The learned potential treated Tm as Lu. DFT has Tm with its 4f shell in the core, so the edges leave out any 4f levels.", "By our own rule, a cell is partly crystallised if its cations' strongest Bragg peak is over half a perfect crystal's. Glassy ones have 0.15 to 0.4 of it, and some lie between.", "The hybrid's gaps of these glasses can miss those of real films by about 2 eV either way. Silica's is 9.9 eV against a measured 8.9 (Afanas'ev and Stesmans, 2000), and MgO's barriers on GaN are 2.3 eV for holes and 0.1 for electrons, against a measured 1.2 and 2.8 (Supardan and colleagues, 2019)."], "quench_ps": 13.8, "partly_crystallised": false, "strongest_bragg_peak_of_the_cations": 0.389, "barriers_ev": {"electrons": 0.152, "holes": 2.372}, "r2scan_gap_at_one_k_point_ev": 2.538, "largest_force_left_ev_angstrom": 0.07, "structure_from_learned_potential": {"lattice_angstrom": [[9.228, 5.328, 0.0], [-9.228, 5.328, 0.0], [0.0, 0.0, 44.607]], "sites_fractional": [["Si", 0.9996, 0.501, 0.6142], ["Si", 0.1608, 0.8315, 0.6154], ["Si", 0.9958, 0.9993, 0.6156], ["Si", 0.1653, 0.3345, 0.6142], ["Si", 0.3317, 0.6675, 0.6154], ["Si", 0.3314, 0.17, 0.6162], ["Si", 0.4988, 0.503, 0.6142], ["Si", 0.6653, 0.8375, 0.6131], ["Si", 0.495, 0.9988, 0.6153], ["Si", 0.6693, 0.3347, 0.6151], ["Si", 0.8285, 0.666, 0.6133], ["Si", 0.8329, 0.1664, 0.6134], ["C", 0.1662, 0.668, 0.6006], ["C", 0.3291, 0.0015, 0.602], ["C", 0.1651, 0.1667, 0.601], ["C", 0.3321, 0.5017, 0.6005], ["C", 0.4961, 0.8338, 0.6003], ["C", 0.4997, 0.3345, 0.6015], ["C", 0.6635, 0.6682, 0.5997], ["C", 0.8333, 0.0011, 0.5995], ["C", 0.6638, 0.1656, 0.6008], ["C", 0.8329, 0.5005, 0.6], ["C", 0.997, 0.8335, 0.6006], ["C", 0.9993, 0.3345, 0.6], ["Si", 0.1667, 0.667, 0.5582], ["Si", 0.3324, 0.0004, 0.5586], ["Si", 0.1665, 0.1664, 0.5584], ["Si", 0.3331, 0.5005, 0.5581], ["Si", 0.4989, 0.8333, 0.558], ["Si", 0.4997, 0.3332, 0.5584], ["Si", 0.6659, 0.6668, 0.5576], ["Si", 0.8337, 0.0002, 0.5576], ["Si", 0.6658, 0.1663, 0.5582], ["Si", 0.8332, 0.4999, 0.5579], ["Si", 0.9997, 0.8336, 0.5582], ["Si", 1.0, 0.3336, 0.5578], ["C", 0.1667, 0.5, 0.5439], ["C", 0.3333, 0.8333, 0.5439], ["C", 0.1667, 1.0, 0.5439], ["C", 0.3333, 0.3333, 0.5439], ["C", 0.5, 0.6667, 0.5439], ["C", 0.5, 0.1667, 0.5439], ["C", 0.6667, 0.5, 0.5439], ["C", 0.8333, 0.8333, 0.5439], ["C", 0.6667, 1.0, 0.5439], ["C", 0.8333, 0.3333, 0.5439], ["C", 0.0, 0.6667, 0.5439], ["C", 0.0, 0.1667, 0.5439], ["Si", 0.1667, 0.5, 0.5015], ["Si", 0.3333, 0.8333, 0.5015], ["Si", 0.1667, 1.0, 0.5015], ["Si", 0.3333, 0.3333, 0.5015], ["Si", 0.5, 0.6667, 0.5015], ["Si", 0.5, 0.1667, 0.5015], ["Si", 0.6667, 0.5, 0.5015], ["Si", 0.8333, 0.8333, 0.5015], ["Si", 0.6667, 1.0, 0.5015], ["Si", 0.8333, 0.3333, 0.5015], ["Si", 0.0, 0.6667, 0.5015], ["Si", 0.0, 0.1667, 0.5015], ["C", 0.1667, 0.6667, 0.4873], ["C", 0.3333, 0.0, 0.4873], ["C", 0.1667, 0.1667, 0.4873], ["C", 0.3333, 0.5, 0.4873], ["C", 0.5, 0.8333, 0.4873], ["C", 0.5, 0.3333, 0.4873], ["C", 0.6667, 0.6667, 0.4873], ["C", 0.8333, 0.0, 0.4873], ["C", 0.6667, 0.1667, 0.4873], ["C", 0.8333, 0.5, 0.4873], ["C", 0.0, 0.8333, 0.4873], ["C", 0.0, 0.3333, 0.4873], ["Si", 0.1667, 0.6667, 0.445], ["Si", 0.3333, 0.0, 0.445], ["Si", 0.1667, 0.1667, 0.445], ["Si", 0.3333, 0.5, 0.445], ["Si", 0.5, 0.8333, 0.445], ["Si", 0.5, 0.3333, 0.445], ["Si", 0.6667, 0.6667, 0.445], ["Si", 0.8333, 0.0, 0.445], ["Si", 0.6667, 0.1667, 0.445], ["Si", 0.8333, 0.5, 0.445], ["Si", 0.0, 0.8333, 0.445], ["Si", 0.0, 0.3333, 0.445], ["C", 1.0, 0.5, 0.431], ["C", 0.1667, 0.8333, 0.431], ["C", 0.0, 0.0, 0.431], ["C", 0.1667, 0.3333, 0.431], ["C", 0.3333, 0.6667, 0.431], ["C", 0.3333, 0.1667, 0.431], ["C", 0.5, 0.5, 0.431], ["C", 0.6667, 0.8333, 0.431], ["C", 0.5, 1.0, 0.431], ["C", 0.6667, 0.3333, 0.431], ["C", 0.8333, 0.6667, 0.431], ["C", 0.8333, 0.1667, 0.431], ["Si", 1.0, 0.5, 0.3886], ["Si", 0.1667, 0.8333, 0.3886], ["Si", 0.0, 0.0, 0.3886], ["Si", 0.1667, 0.3333, 0.3886], ["Si", 0.3333, 0.6667, 0.3886], ["Si", 0.3333, 0.1667, 0.3886], ["Si", 0.5, 0.5, 0.3886], ["Si", 0.6667, 0.8333, 0.3886], ["Si", 0.5, 1.0, 0.3886], ["Si", 0.6667, 0.3333, 0.3886], ["Si", 0.8333, 0.6667, 0.3886], ["Si", 0.8333, 0.1667, 0.3886], ["C", 0.1667, 0.6667, 0.3744], ["C", 0.3333, 0.0, 0.3744], ["C", 0.1667, 0.1667, 0.3744], ["C", 0.3333, 0.5, 0.3744], ["C", 0.5, 0.8333, 0.3744], ["C", 0.5, 0.3333, 0.3744], ["C", 0.6667, 0.6667, 0.3744], ["C", 0.8333, 0.0, 0.3744], ["C", 0.6667, 0.1667, 0.3744], ["C", 0.8333, 0.5, 0.3744], ["C", 0.0, 0.8333, 0.3744], ["C", 0.0, 0.3333, 0.3744], ["H", 0.1667, 0.6667, 0.3504], ["H", 0.3333, 0.0, 0.3504], ["H", 0.1667, 0.1667, 0.3504], ["H", 0.3333, 0.5, 0.3504], ["H", 0.5, 0.8333, 0.3504], ["H", 0.5, 0.3333, 0.3504], ["H", 0.6667, 0.6667, 0.3504], ["H", 0.8333, 0.0, 0.3504], ["H", 0.6667, 0.1667, 0.3504], ["H", 0.8333, 0.5, 0.3504], ["H", 0.0, 0.8333, 0.3504], ["H", 0.0, 0.3333, 0.3504], ["Si", 0.9972, 0.498, 0.0007], ["Si", 0.1696, 0.8374, 0.0011], ["Si", 0.9989, 0.9995, 0.0002], ["Si", 0.1661, 0.333, 0.9994], ["Si", 0.3323, 0.665, 0.9999], ["Si", 0.3344, 0.169, 0.0012], ["Si", 0.5041, 0.5035, 0.9984], ["Si", 0.6679, 0.8378, 0.9989], ["Si", 0.5009, 0.0049, 0.9995], ["Si", 0.6689, 0.3346, 0.0009], ["Si", 0.8377, 0.6682, 0.9983], ["Si", 0.8344, 0.1688, 0.0002], ["C", 0.1666, 0.6668, 0.0137], ["C", 0.3351, 0.003, 0.0148], ["C", 0.1657, 0.1667, 0.0141], ["C", 0.3354, 0.5001, 0.0132], ["C", 0.4995, 0.8343, 0.0131], ["C", 0.5017, 0.3368, 0.0139], ["C", 0.6698, 0.6704, 0.0125], ["C", 0.8332, 0.0012, 0.0138], ["C", 0.668, 0.1678, 0.0145], ["C", 0.8339, 0.5021, 0.0145], ["C", 0.0009, 0.8343, 0.0141], ["C", 0.0009, 0.3338, 0.0144], ["Si", 0.1667, 0.6666, 0.0564], ["Si", 0.3338, 0.0006, 0.0568], ["Si", 0.1662, 0.1666, 0.0564], ["Si", 0.334, 0.5, 0.056], ["Si", 0.5, 0.8334, 0.056], ["Si", 0.5004, 0.3344, 0.0564], ["Si", 0.6672, 0.6673, 0.0557], ["Si", 0.8331, 1.0, 0.0563], ["Si", 0.6669, 0.1667, 0.0565], ["Si", 0.8334, 0.5006, 0.0565], ["Si", 0.9998, 0.8333, 0.0564], ["Si", 0.0001, 0.3333, 0.0565], ["C", 0.1667, 0.5, 0.0704], ["C", 0.3333, 0.8333, 0.0704], ["C", 0.1667, 1.0, 0.0704], ["C", 0.3333, 0.3333, 0.0704], ["C", 0.5, 0.6667, 0.0704], ["C", 0.5, 0.1667, 0.0704], ["C", 0.6667, 0.5, 0.0704], ["C", 0.8333, 0.8333, 0.0704], ["C", 0.6667, 1.0, 0.0704], ["C", 0.8333, 0.3333, 0.0704], ["C", 0.0, 0.6667, 0.0704], ["C", 0.0, 0.1667, 0.0704], ["Si", 0.1667, 0.5, 0.1129], ["Si", 0.3333, 0.8333, 0.1129], ["Si", 0.1667, 1.0, 0.1129], ["Si", 0.3333, 0.3333, 0.1129], ["Si", 0.5, 0.6667, 0.1129], ["Si", 0.5, 0.1667, 0.1129], ["Si", 0.6667, 0.5, 0.1129], ["Si", 0.8333, 0.8333, 0.1129], ["Si", 0.6667, 1.0, 0.1129], ["Si", 0.8333, 0.3333, 0.1129], ["Si", 0.0, 0.6667, 0.1129], ["Si", 0.0, 0.1667, 0.1129], ["C", 0.1667, 0.6667, 0.127], ["C", 0.3333, 0.0, 0.127], ["C", 0.1667, 0.1667, 0.127], ["C", 0.3333, 0.5, 0.127], ["C", 0.5, 0.8333, 0.127], ["C", 0.5, 0.3333, 0.127], ["C", 0.6667, 0.6667, 0.127], ["C", 0.8333, 0.0, 0.127], ["C", 0.6667, 0.1667, 0.127], ["C", 0.8333, 0.5, 0.127], ["C", 0.0, 0.8333, 0.127], ["C", 0.0, 0.3333, 0.127], ["Si", 0.1667, 0.6667, 0.1693], ["Si", 0.3333, 0.0, 0.1693], ["Si", 0.1667, 0.1667, 0.1693], ["Si", 0.3333, 0.5, 0.1693], ["Si", 0.5, 0.8333, 0.1693], ["Si", 0.5, 0.3333, 0.1693], ["Si", 0.6667, 0.6667, 0.1693], ["Si", 0.8333, 0.0, 0.1693], ["Si", 0.6667, 0.1667, 0.1693], ["Si", 0.8333, 0.5, 0.1693], ["Si", 0.0, 0.8333, 0.1693], ["Si", 0.0, 0.3333, 0.1693], ["C", 1.0, 0.5, 0.1833], ["C", 0.1667, 0.8333, 0.1833], ["C", 0.0, 0.0, 0.1833], ["C", 0.1667, 0.3333, 0.1833], ["C", 0.3333, 0.6667, 0.1833], ["C", 0.3333, 0.1667, 0.1833], ["C", 0.5, 0.5, 0.1833], ["C", 0.6667, 0.8333, 0.1833], ["C", 0.5, 1.0, 0.1833], ["C", 0.6667, 0.3333, 0.1833], ["C", 0.8333, 0.6667, 0.1833], ["C", 0.8333, 0.1667, 0.1833], ["Si", 1.0, 0.5, 0.2258], ["Si", 0.1667, 0.8333, 0.2258], ["Si", 0.0, 0.0, 0.2258], ["Si", 0.1667, 0.3333, 0.2258], ["Si", 0.3333, 0.6667, 0.2258], ["Si", 0.3333, 0.1667, 0.2258], ["Si", 0.5, 0.5, 0.2258], ["Si", 0.6667, 0.8333, 0.2258], ["Si", 0.5, 1.0, 0.2258], ["Si", 0.6667, 0.3333, 0.2258], ["Si", 0.8333, 0.6667, 0.2258], ["Si", 0.8333, 0.1667, 0.2258], ["C", 0.1667, 0.6667, 0.2399], ["C", 0.3333, 0.0, 0.2399], ["C", 0.1667, 0.1667, 0.2399], ["C", 0.3333, 0.5, 0.2399], ["C", 0.5, 0.8333, 0.2399], ["C", 0.5, 0.3333, 0.2399], ["C", 0.6667, 0.6667, 0.2399], ["C", 0.8333, 0.0, 0.2399], ["C", 0.6667, 0.1667, 0.2399], ["C", 0.8333, 0.5, 0.2399], ["C", 0.0, 0.8333, 0.2399], ["C", 0.0, 0.3333, 0.2399], ["H", 0.1667, 0.6667, 0.2639], ["H", 0.3333, 0.0, 0.2639], ["H", 0.1667, 0.1667, 0.2639], ["H", 0.3333, 0.5, 0.2639], ["H", 0.5, 0.8333, 0.2639], ["H", 0.5, 0.3333, 0.2639], ["H", 0.6667, 0.6667, 0.2639], ["H", 0.8333, 0.0, 0.2639], ["H", 0.6667, 0.1667, 0.2639], ["H", 0.8333, 0.5, 0.2639], ["H", 0.0, 0.8333, 0.2639], ["H", 0.0, 0.3333, 0.2639], ["O", 0.3826, 0.3959, 0.9057], ["Tm", 0.6635, 0.0139, 0.6803], ["O", 0.7632, 0.0146, 0.8258], ["O", 0.0735, 0.8229, 0.9058], ["O", 0.4999, 0.5081, 0.6515], ["O", 0.5256, 0.7099, 0.9045], ["Tm", 0.51, 0.9829, 0.8081], ["Tm", 0.3104, 0.8206, 0.6831], ["O", 0.4839, 0.9873, 0.6521], ["O", 0.6686, 0.8473, 0.9613], ["O", 0.4414, 0.4372, 0.7863], ["O", 0.821, 0.8932, 0.8987], ["O", 0.6471, 0.847, 0.7085], ["O", 0.4749, 0.3235, 0.852], ["O", 0.9399, 0.4012, 0.7718], ["Tm", 0.8998, 0.0713, 0.9284], ["O", 0.7373, 0.1085, 0.9015], ["Tm", 0.5027, 0.3188, 0.9343], ["O", 0.6824, 0.401, 0.7784], ["Tm", 0.2719, 0.8923, 0.8765], ["O", 0.514, 0.5077, 0.9609], ["Tm", 0.3786, 0.0796, 0.7402], ["O", 0.6759, 0.3446, 0.9064], ["O", 0.9945, 0.0, 0.652], ["O", 0.8181, 0.6814, 0.7705], ["O", 0.1872, 0.0445, 0.7201], ["O", 0.8382, 0.173, 0.9634], ["Tm", 0.796, 0.833, 0.8005], ["O", 0.1653, 0.737, 0.8435], ["O", 0.8459, 0.6703, 0.9617], ["O", 0.1507, 0.8175, 0.6523], ["Tm", 0.5845, 0.1981, 0.8723], ["Tm", 0.0039, 0.8345, 0.7428], ["O", 0.3356, 0.1706, 0.9644], ["O", 0.6074, 0.7227, 0.8378], ["Tm", 0.113, 0.5864, 0.7429], ["O", 0.5472, 0.2767, 0.7236], ["Tm", 0.6863, 0.7089, 0.6812], ["O", 0.8347, 0.1646, 0.6499], ["O", 0.9861, 0.4907, 0.9641], ["O", 0.9042, 0.7407, 0.8274], ["Tm", 0.9165, 0.7921, 0.8733], ["Tm", 0.0906, 0.6699, 0.9338], ["O", 0.6379, 0.2102, 0.826], ["Tm", 0.1349, 0.8937, 0.8099], ["Tm", 0.9623, 0.6454, 0.6808], ["O", 0.3679, 0.1154, 0.9009], ["Tm", 0.7538, 0.2917, 0.7411], ["O", 0.3199, 0.6572, 0.7188], ["O", 0.9341, 0.4716, 0.7121], ["O", 0.3881, 0.775, 0.7876], ["O", 0.8446, 0.7129, 0.7096], ["Tm", 0.6662, 0.9181, 0.8689], ["O", 0.3263, 0.6587, 0.9623], ["Tm", 0.825, 0.3226, 0.9324], ["O", 0.5192, 0.5162, 0.7069], ["Tm", 0.8917, 0.5587, 0.7986], ["O", 0.6675, 0.849, 0.6493], ["Tm", 0.9701, 0.3284, 0.682], ["Tm", 0.6123, 0.5396, 0.7527], ["O", 0.6532, 0.0897, 0.771], ["O", 0.1638, 0.3324, 0.9631], ["O", 0.9411, 0.4211, 0.8337], ["O", 0.4879, 0.9634, 0.8593], ["O", 0.1481, 0.3255, 0.7054], ["O", 0.0835, 0.7234, 0.7746], ["O", 0.6762, 0.3384, 0.6518], ["Tm", 0.5149, 0.8321, 0.7441], ["O", 0.1036, 0.1445, 0.9084], ["O", 0.0138, 0.9603, 0.783], ["O", 0.0627, 0.466, 0.9073], ["O", 0.6717, 0.3329, 0.9644], ["O", 0.2872, 0.7549, 0.9089], ["Tm", 0.1452, 0.1411, 0.6825], ["O", 0.9952, 0.997, 0.9631], ["Tm", 0.52, 0.5475, 0.871], ["Tm", 0.26, 0.2091, 0.8739], ["O", 0.3304, 0.6663, 0.6528], ["O", 0.3015, 0.5004, 0.8484], ["O", 0.4989, 0.0087, 0.9633], ["O", 0.1664, 0.3368, 0.6509], ["O", 0.3334, 0.1846, 0.6543], ["Tm", 0.4292, 0.6134, 0.8065], ["O", 0.7993, 0.1777, 0.7092], ["O", 0.1612, 0.0009, 0.8527], ["O", 0.817, 0.6615, 0.6497], ["O", 0.3632, 0.0605, 0.7907], ["Tm", 0.2624, 0.4773, 0.929], ["O", 0.459, 0.9681, 0.7156], ["O", 0.1731, 0.8456, 0.9644], ["O", 0.7273, 0.6134, 0.8908], ["Tm", 0.1251, 0.5332, 0.8595], ["Tm", 0.8327, 0.2308, 0.8074], ["Tm", 0.4967, 0.2889, 0.8056], ["O", 0.1298, 0.7582, 0.714], ["Tm", 0.171, 0.0162, 0.9356], ["O", 0.6013, 0.7264, 0.772], ["Tm", 0.5241, 0.3407, 0.6792], ["Tm", 0.4793, 0.843, 0.9357], ["O", 0.0001, 0.5011, 0.6509], ["Tm", 0.3295, 0.5106, 0.686], ["Tm", 0.6987, 0.6954, 0.9323]]}, "structure_after_r2scan": {"lattice_angstrom": [[9.228, 5.328, 0.0], [-9.228, 5.328, 0.0], [0.0, 0.0, 44.607]], "sites_fractional": [["Si", 0.9999, 0.4976, 0.6137], ["Si", 0.1605, 0.828, 0.6153], ["Si", 0.9955, 0.9965, 0.6154], ["Si", 0.1649, 0.3311, 0.614], ["Si", 0.332, 0.6647, 0.6149], ["Si", 0.3314, 0.1667, 0.6158], ["Si", 0.4995, 0.5001, 0.614], ["Si", 0.6651, 0.8341, 0.6131], ["Si", 0.4954, 0.9964, 0.6151], ["Si", 0.6706, 0.3331, 0.6149], ["Si", 0.8302, 0.6647, 0.6131], ["Si", 0.8317, 0.1632, 0.6131], ["C", 0.1664, 0.6654, 0.6005], ["C", 0.3291, 0.9984, 0.602], ["C", 0.1651, 0.1642, 0.6011], ["C", 0.3322, 0.4987, 0.6006], ["C", 0.4967, 0.8317, 0.6002], ["C", 0.5001, 0.3319, 0.6015], ["C", 0.6643, 0.6659, 0.5998], ["C", 0.8327, 0.9983, 0.5995], ["C", 0.6635, 0.1636, 0.6007], ["C", 0.8337, 0.4991, 0.5999], ["C", 0.9979, 0.8318, 0.6005], ["C", 0.9989, 0.3312, 0.5999], ["Si", 0.1668, 0.6666, 0.5581], ["Si", 0.3323, 0.9998, 0.5587], ["Si", 0.1664, 0.1659, 0.5584], ["Si", 0.3331, 0.5, 0.5581], ["Si", 0.4991, 0.833, 0.558], ["Si", 0.4999, 0.3328, 0.5584], ["Si", 0.6661, 0.6665, 0.5577], ["Si", 0.8336, 0.9996, 0.5577], ["Si", 0.6657, 0.1659, 0.5582], ["Si", 0.8334, 0.4997, 0.5578], ["Si", 0.9999, 0.8333, 0.5582], ["Si", 0.9999, 0.333, 0.5578], ["C", 0.1667, 0.5, 0.5439], ["C", 0.3333, 0.8333, 0.5439], ["C", 0.1667, 1.0, 0.5439], ["C", 0.3333, 0.3333, 0.5439], ["C", 0.5, 0.6667, 0.5439], ["C", 0.5, 0.1667, 0.5439], ["C", 0.6667, 0.5, 0.5439], ["C", 0.8333, 0.8333, 0.5439], ["C", 0.6667, 1.0, 0.5439], ["C", 0.8333, 0.3333, 0.5439], ["C", 0.0, 0.6667, 0.5439], ["C", 0.0, 0.1667, 0.5439], ["Si", 0.1667, 0.5, 0.5015], ["Si", 0.3333, 0.8333, 0.5015], ["Si", 0.1667, 1.0, 0.5015], ["Si", 0.3333, 0.3333, 0.5015], ["Si", 0.5, 0.6667, 0.5015], ["Si", 0.5, 0.1667, 0.5015], ["Si", 0.6667, 0.5, 0.5015], ["Si", 0.8333, 0.8333, 0.5015], ["Si", 0.6667, 1.0, 0.5015], ["Si", 0.8333, 0.3333, 0.5015], ["Si", 0.0, 0.6667, 0.5015], ["Si", 0.0, 0.1667, 0.5015], ["C", 0.1667, 0.6667, 0.4873], ["C", 0.3333, 0.0, 0.4873], ["C", 0.1667, 0.1667, 0.4873], ["C", 0.3333, 0.5, 0.4873], ["C", 0.5, 0.8333, 0.4873], ["C", 0.5, 0.3333, 0.4873], ["C", 0.6667, 0.6667, 0.4873], ["C", 0.8333, 0.0, 0.4873], ["C", 0.6667, 0.1667, 0.4873], ["C", 0.8333, 0.5, 0.4873], ["C", 0.0, 0.8333, 0.4873], ["C", 0.0, 0.3333, 0.4873], ["Si", 0.1667, 0.6667, 0.445], ["Si", 0.3333, 0.0, 0.445], ["Si", 0.1667, 0.1667, 0.445], ["Si", 0.3333, 0.5, 0.445], ["Si", 0.5, 0.8333, 0.445], ["Si", 0.5, 0.3333, 0.445], ["Si", 0.6667, 0.6667, 0.445], ["Si", 0.8333, 0.0, 0.445], ["Si", 0.6667, 0.1667, 0.445], ["Si", 0.8333, 0.5, 0.445], ["Si", 0.0, 0.8333, 0.445], ["Si", 0.0, 0.3333, 0.445], ["C", 1.0, 0.5, 0.431], ["C", 0.1667, 0.8333, 0.431], ["C", 0.0, 0.0, 0.431], ["C", 0.1667, 0.3333, 0.431], ["C", 0.3333, 0.6667, 0.431], ["C", 0.3333, 0.1667, 0.431], ["C", 0.5, 0.5, 0.431], ["C", 0.6667, 0.8333, 0.431], ["C", 0.5, 1.0, 0.431], ["C", 0.6667, 0.3333, 0.431], ["C", 0.8333, 0.6667, 0.431], ["C", 0.8333, 0.1667, 0.431], ["Si", 1.0, 0.5, 0.3886], ["Si", 0.1667, 0.8333, 0.3886], ["Si", 0.0, 0.0, 0.3886], ["Si", 0.1667, 0.3333, 0.3886], ["Si", 0.3333, 0.6667, 0.3886], ["Si", 0.3333, 0.1667, 0.3886], ["Si", 0.5, 0.5, 0.3886], ["Si", 0.6667, 0.8333, 0.3886], ["Si", 0.5, 1.0, 0.3886], ["Si", 0.6667, 0.3333, 0.3886], ["Si", 0.8333, 0.6667, 0.3886], ["Si", 0.8333, 0.1667, 0.3886], ["C", 0.1667, 0.6667, 0.3744], ["C", 0.3333, 0.0, 0.3744], ["C", 0.1667, 0.1667, 0.3744], ["C", 0.3333, 0.5, 0.3744], ["C", 0.5, 0.8333, 0.3744], ["C", 0.5, 0.3333, 0.3744], ["C", 0.6667, 0.6667, 0.3744], ["C", 0.8333, 0.0, 0.3744], ["C", 0.6667, 0.1667, 0.3744], ["C", 0.8333, 0.5, 0.3744], ["C", 0.0, 0.8333, 0.3744], ["C", 0.0, 0.3333, 0.3744], ["H", 0.1667, 0.6667, 0.3504], ["H", 0.3333, 0.0, 0.3504], ["H", 0.1667, 0.1667, 0.3504], ["H", 0.3333, 0.5, 0.3504], ["H", 0.5, 0.8333, 0.3504], ["H", 0.5, 0.3333, 0.3504], ["H", 0.6667, 0.6667, 0.3504], ["H", 0.8333, 0.0, 0.3504], ["H", 0.6667, 0.1667, 0.3504], ["H", 0.8333, 0.5, 0.3504], ["H", 0.0, 0.8333, 0.3504], ["H", 0.0, 0.3333, 0.3504], ["Si", 0.9985, 0.5, 0.0017], ["Si", 0.1691, 0.8372, 0.0017], ["Si", 0.9999, 0.9993, 0.0002], ["Si", 0.167, 0.3339, 0.999], ["Si", 0.3336, 0.6674, 0.9996], ["Si", 0.3335, 0.1671, 0.001], ["Si", 0.5021, 0.5014, 0.9983], ["Si", 0.6693, 0.8369, 0.9988], ["Si", 0.5006, 0.0046, 0.9996], ["Si", 0.6706, 0.3357, 0.0012], ["Si", 0.8372, 0.6676, 0.9991], ["Si", 0.8353, 0.1686, 0.9999], ["C", 0.168, 0.6679, 0.0141], ["C", 0.3354, 0.0027, 0.015], ["C", 0.1664, 0.1672, 0.0138], ["C", 0.3355, 0.5013, 0.013], ["C", 0.5013, 0.8351, 0.0128], ["C", 0.5014, 0.3356, 0.0135], ["C", 0.6681, 0.6687, 0.0125], ["C", 0.8341, 0.0012, 0.0135], ["C", 0.6688, 0.1679, 0.0142], ["C", 0.8342, 0.5022, 0.0151], ["C", 0.0007, 0.8344, 0.0144], ["C", 0.0013, 0.3339, 0.0142], ["Si", 0.167, 0.6667, 0.0565], ["Si", 0.3338, 0.0006, 0.0568], ["Si", 0.1663, 0.1666, 0.0562], ["Si", 0.3339, 0.5002, 0.0559], ["Si", 0.5003, 0.8334, 0.0559], ["Si", 0.5002, 0.334, 0.0562], ["Si", 0.6666, 0.6669, 0.0557], ["Si", 0.8332, 0.0, 0.0562], ["Si", 0.6671, 0.1667, 0.0564], ["Si", 0.8333, 0.5005, 0.0568], ["Si", 0.9998, 0.8334, 0.0565], ["Si", 0.0001, 0.333, 0.0564], ["C", 0.1667, 0.5, 0.0704], ["C", 0.3333, 0.8333, 0.0704], ["C", 0.1667, 1.0, 0.0704], ["C", 0.3333, 0.3333, 0.0704], ["C", 0.5, 0.6667, 0.0704], ["C", 0.5, 0.1667, 0.0704], ["C", 0.6667, 0.5, 0.0704], ["C", 0.8333, 0.8333, 0.0704], ["C", 0.6667, 1.0, 0.0704], ["C", 0.8333, 0.3333, 0.0704], ["C", 0.0, 0.6667, 0.0704], ["C", 0.0, 0.1667, 0.0704], ["Si", 0.1667, 0.5, 0.1129], ["Si", 0.3333, 0.8333, 0.1129], ["Si", 0.1667, 1.0, 0.1129], ["Si", 0.3333, 0.3333, 0.1129], ["Si", 0.5, 0.6667, 0.1129], ["Si", 0.5, 0.1667, 0.1129], ["Si", 0.6667, 0.5, 0.1129], ["Si", 0.8333, 0.8333, 0.1129], ["Si", 0.6667, 1.0, 0.1129], ["Si", 0.8333, 0.3333, 0.1129], ["Si", 0.0, 0.6667, 0.1129], ["Si", 0.0, 0.1667, 0.1129], ["C", 0.1667, 0.6667, 0.127], ["C", 0.3333, 0.0, 0.127], ["C", 0.1667, 0.1667, 0.127], ["C", 0.3333, 0.5, 0.127], ["C", 0.5, 0.8333, 0.127], ["C", 0.5, 0.3333, 0.127], ["C", 0.6667, 0.6667, 0.127], ["C", 0.8333, 0.0, 0.127], ["C", 0.6667, 0.1667, 0.127], ["C", 0.8333, 0.5, 0.127], ["C", 0.0, 0.8333, 0.127], ["C", 0.0, 0.3333, 0.127], ["Si", 0.1667, 0.6667, 0.1693], ["Si", 0.3333, 0.0, 0.1693], ["Si", 0.1667, 0.1667, 0.1693], ["Si", 0.3333, 0.5, 0.1693], ["Si", 0.5, 0.8333, 0.1693], ["Si", 0.5, 0.3333, 0.1693], ["Si", 0.6667, 0.6667, 0.1693], ["Si", 0.8333, 0.0, 0.1693], ["Si", 0.6667, 0.1667, 0.1693], ["Si", 0.8333, 0.5, 0.1693], ["Si", 0.0, 0.8333, 0.1693], ["Si", 0.0, 0.3333, 0.1693], ["C", 1.0, 0.5, 0.1833], ["C", 0.1667, 0.8333, 0.1833], ["C", 0.0, 0.0, 0.1833], ["C", 0.1667, 0.3333, 0.1833], ["C", 0.3333, 0.6667, 0.1833], ["C", 0.3333, 0.1667, 0.1833], ["C", 0.5, 0.5, 0.1833], ["C", 0.6667, 0.8333, 0.1833], ["C", 0.5, 1.0, 0.1833], ["C", 0.6667, 0.3333, 0.1833], ["C", 0.8333, 0.6667, 0.1833], ["C", 0.8333, 0.1667, 0.1833], ["Si", 1.0, 0.5, 0.2258], ["Si", 0.1667, 0.8333, 0.2258], ["Si", 0.0, 0.0, 0.2258], ["Si", 0.1667, 0.3333, 0.2258], ["Si", 0.3333, 0.6667, 0.2258], ["Si", 0.3333, 0.1667, 0.2258], ["Si", 0.5, 0.5, 0.2258], ["Si", 0.6667, 0.8333, 0.2258], ["Si", 0.5, 1.0, 0.2258], ["Si", 0.6667, 0.3333, 0.2258], ["Si", 0.8333, 0.6667, 0.2258], ["Si", 0.8333, 0.1667, 0.2258], ["C", 0.1667, 0.6667, 0.2399], ["C", 0.3333, 0.0, 0.2399], ["C", 0.1667, 0.1667, 0.2399], ["C", 0.3333, 0.5, 0.2399], ["C", 0.5, 0.8333, 0.2399], ["C", 0.5, 0.3333, 0.2399], ["C", 0.6667, 0.6667, 0.2399], ["C", 0.8333, 0.0, 0.2399], ["C", 0.6667, 0.1667, 0.2399], ["C", 0.8333, 0.5, 0.2399], ["C", 0.0, 0.8333, 0.2399], ["C", 0.0, 0.3333, 0.2399], ["H", 0.1667, 0.6667, 0.2639], ["H", 0.3333, 0.0, 0.2639], ["H", 0.1667, 0.1667, 0.2639], ["H", 0.3333, 0.5, 0.2639], ["H", 0.5, 0.8333, 0.2639], ["H", 0.5, 0.3333, 0.2639], ["H", 0.6667, 0.6667, 0.2639], ["H", 0.8333, 0.0, 0.2639], ["H", 0.6667, 0.1667, 0.2639], ["H", 0.8333, 0.5, 0.2639], ["H", 0.0, 0.8333, 0.2639], ["H", 0.0, 0.3333, 0.2639], ["O", 0.3867, 0.3745, 0.9055], ["Tm", 0.6659, 0.0049, 0.68], ["O", 0.7577, 0.9888, 0.8257], ["O", 0.082, 0.8047, 0.9067], ["O", 0.5022, 0.5027, 0.6514], ["O", 0.5203, 0.6814, 0.9045], ["Tm", 0.5117, 0.9595, 0.8071], ["Tm", 0.3114, 0.8145, 0.6821], ["O", 0.4852, 0.9847, 0.6521], ["O", 0.6744, 0.8447, 0.9608], ["O", 0.445, 0.4121, 0.7849], ["O", 0.819, 0.8726, 0.8982], ["O", 0.6637, 0.8439, 0.7089], ["O", 0.4798, 0.3036, 0.852], ["O", 0.9508, 0.3889, 0.7723], ["Tm", 0.8928, 0.0536, 0.9284], ["O", 0.6915, 0.0442, 0.9037], ["Tm", 0.5043, 0.2985, 0.9341], ["O", 0.6928, 0.3823, 0.7793], ["Tm", 0.2717, 0.877, 0.8754], ["O", 0.5045, 0.5005, 0.9601], ["Tm", 0.3847, 0.0699, 0.7395], ["O", 0.6789, 0.3172, 0.9065], ["O", 0.9938, 0.9961, 0.652], ["O", 0.8211, 0.6607, 0.7713], ["O", 0.1921, 0.0312, 0.7195], ["O", 0.84, 0.1712, 0.9626], ["Tm", 0.7925, 0.8097, 0.8002], ["O", 0.1523, 0.7123, 0.8436], ["O", 0.8408, 0.6676, 0.9628], ["O", 0.149, 0.8107, 0.6523], ["Tm", 0.5821, 0.1718, 0.8726], ["Tm", 0.0013, 0.8148, 0.7424], ["O", 0.3326, 0.164, 0.964], ["O", 0.5982, 0.692, 0.8365], ["Tm", 0.1216, 0.5751, 0.7426], ["O", 0.5563, 0.2725, 0.7242], ["Tm", 0.686, 0.6971, 0.6809], ["O", 0.8311, 0.1592, 0.6495], ["O", 0.9906, 0.4981, 0.9651], ["O", 0.9031, 0.7255, 0.828], ["Tm", 0.9214, 0.7716, 0.8746], ["Tm", 0.1306, 0.671, 0.9358], ["O", 0.6402, 0.1871, 0.8261], ["Tm", 0.1354, 0.8806, 0.8094], ["Tm", 0.9613, 0.6315, 0.6801], ["O", 0.3678, 0.0994, 0.9004], ["Tm", 0.7646, 0.2792, 0.7409], ["O", 0.3261, 0.652, 0.7169], ["O", 0.9396, 0.4593, 0.7123], ["O", 0.3856, 0.7495, 0.7861], ["O", 0.8329, 0.6804, 0.7109], ["Tm", 0.6523, 0.8812, 0.868], ["O", 0.3295, 0.6678, 0.9618], ["Tm", 0.8418, 0.3362, 0.9351], ["O", 0.5173, 0.5053, 0.7067], ["Tm", 0.9005, 0.5433, 0.7996], ["O", 0.6651, 0.84, 0.6495], ["Tm", 0.9746, 0.3194, 0.681], ["Tm", 0.6199, 0.5181, 0.7511], ["O", 0.6598, 0.0718, 0.7706], ["O", 0.1701, 0.3377, 0.9627], ["O", 0.9402, 0.3969, 0.8348], ["O", 0.4828, 0.9385, 0.8562], ["O", 0.1536, 0.3189, 0.7057], ["O", 0.0864, 0.7102, 0.7744], ["O", 0.6807, 0.3387, 0.6516], ["Tm", 0.5201, 0.8153, 0.7429], ["O", 0.0946, 0.1228, 0.9065], ["O", 0.0111, 0.9415, 0.7827], ["O", 0.0732, 0.4631, 0.9084], ["O", 0.6785, 0.3384, 0.9646], ["O", 0.3139, 0.7587, 0.9074], ["Tm", 0.1467, 0.1323, 0.6825], ["O", 0.9971, 0.9952, 0.963], ["Tm", 0.5252, 0.5217, 0.8706], ["Tm", 0.256, 0.1984, 0.8728], ["O", 0.3311, 0.6616, 0.6523], ["O", 0.2945, 0.4608, 0.848], ["O", 0.4982, 0.0088, 0.9633], ["O", 0.165, 0.3304, 0.6509], ["O", 0.3337, 0.1794, 0.6541], ["Tm", 0.4233, 0.5824, 0.8046], ["O", 0.8095, 0.1661, 0.7089], ["O", 0.1628, 0.9873, 0.8521], ["O", 0.8224, 0.6609, 0.6496], ["O", 0.3657, 0.0412, 0.79], ["Tm", 0.3, 0.4859, 0.9306], ["O", 0.4679, 0.9595, 0.7149], ["O", 0.1733, 0.8447, 0.9652], ["O", 0.7301, 0.5923, 0.8918], ["Tm", 0.1255, 0.5118, 0.8604], ["Tm", 0.8339, 0.2088, 0.8073], ["Tm", 0.5036, 0.2687, 0.8055], ["O", 0.1298, 0.7447, 0.7137], ["Tm", 0.1697, 0.0047, 0.9353], ["O", 0.599, 0.7008, 0.7711], ["Tm", 0.5255, 0.3327, 0.6789], ["Tm", 0.5092, 0.8668, 0.9335], ["O", 0.0011, 0.4933, 0.6505], ["Tm", 0.3309, 0.5011, 0.6846], ["Tm", 0.6973, 0.682, 0.9325]]}, "definitions": "The barrier for holes is the channel's valence edge less the insulator's, and that for electrons is the insulator's conduction edge less the channel's. By our own rule, the glass's valence edge passes over one filled level for every 20 anions, which in oxides usually puts it 0.2 to 0.7 eV under the highest, and with nitrogen can put it further. Its conduction edge passes over up to as many empty levels that are spread over fewer than ten atoms.", "run_times": ["r²SCAN and HSE06 on the channel's crystal in our DFT code (8 atoms): 8 s on 16 vCPUs (Intel Xeon).", "melt, quench and vibrations of the glass with PET-MAD, 6 runs (100 atoms): 1,040 to 2,305 s each on 4 vCPUs (AMD EPYC, Intel Xeon).", "r²SCAN relaxation of the glass in our DFT code, 6 runs (100 atoms): 101 to 878 s each on 16 vCPUs (AMD EPYC, Intel Xeon).", "levels of the glass in our DFT code, once with HSE06 and twice with dielectric-dependent PBE0, 6 runs (100 atoms): 205 to 472 s each on 16 vCPUs (AMD EPYC, Intel Xeon).", "melt and quench of the insulator on the channel with PET-MAD, 10 runs (270 atoms): 822 to 1,929 s each on 16 vCPUs (AMD EPYC, Intel Xeon).", "r²SCAN relaxation of the stack in our DFT code, 10 runs (366 atoms): 177 to 464 s each on 16 vCPUs (AMD EPYC, Intel Xeon)."]}